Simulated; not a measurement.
{"what": "the O 1s and Ti 2p XPS lines at a defect", "defect": "O in place of N", "place": "in the electrode's outer plane at interface 1", "stack": "monoclinic HfO₂(010) between TiN(001) electrodes", "series": ["XPS lines: The electrode's outermost N site at interface 1, in a stack of monoclinic HfO₂(010) between TiN(001) electrodes, by what takes it", "XPS lines: O in place of N, in a stack of monoclinic HfO₂(010) between TiN(001) electrodes, by its depth"], "model": "The clean cell has 288 atoms and an area of 107 Å², with sides of 10.6 and 10.7 Å. It repeats the electrode and the oxide with no vacuum, so it's a shorted capacitor with two interfaces, whose outer planes of metal are 21.5 Å apart. The electrode is 5 atomic planes of rock-salt TiN(001). It's strained by +2.5% and −3.0% in the plane, to fit the oxide, which has r²SCAN's lattice. The oxide has its exact formula, with no further oxygen for the electrode. From interface 1 to 2, its planes of 8 cations have 12, 12, 16, 16, 16, 16, 13 and 11 O atoms before, between and after them. The electrode has drawn O outwards, so that the oxide's outer layers are rebuilt and have O vacancies of their own. The learned potential PET-MAD annealed its faces from 2200 K, with springs that kept the electrode whole and the layers from mixing. r²SCAN took the lowest of 3 such stacks, tried 14 local disturbances on it (none of the last round lowered it by over 0.06 eV), and relaxed its atoms and period. It is one model, and a real interface has many structures. ", "method": "XPS binding energies by ΔSCF in VASP 6.6.1, with plane waves to 420 eV and PAW potentials, in the meta-GGA r²SCAN, the meta-GGA LAK and the GGA PBEsol, each self-consistent. A binding energy is the total energy with one core electron taken from one atom, less the ground state's, with the atoms held. The valence electrons relax about the hole. The hole is spherical and has no spin, and the other core electrons are frozen, so there are no multiplets, spin–orbit splittings, satellites or widths. The structures were relaxed beforehand in our DFT code's r²SCAN. The runs have the one k-point (¼, ¼, 0), 0.2 eV of Gaussian smearing and no spin. The electron goes to the Fermi level, so the cell stays neutral. The hole's periodic images are removed by this study's own model of a Gaussian charge between grounded plates, with the oxide's calculated optical permittivity. The metal's electrons screen the hole, partly on its own atom, whose gain is counted in the bands within about 1 eV of the Fermi level. Holes are made only in the metal and within about 5.5 Å of it, since in so small a cell a further one and its images can pull the oxide's conduction band down to the Fermi level. The defect has the lowest form that a search found near its site, from starts that were built by rule or proposed by learned potentials. It's named as it was built, and its bonds show what it became. Only a few of the added and near atoms have a hole. Most near ones were picked for a bond to an added atom or for the largest change of their potential in our DFT code, so they aren't typical. The Fermi level sets its charge. Its own images are removed by that model too, with the static permittivity and a charge that is fitted to the far atoms' levels. The PAW files are Hf_sv_GW, N, O and Ti_sv. Where mixing didn't settle, a run went on by direct minimisation, and any error from FEXCP is that first try's.", "known_errors": "Against measurements, this study's HSE06 values (r²SCAN's at metals) were off on average by 0.32 eV (28.4%) in 55 shifts of atoms at interfaces or defects (with the right sign in 50 of the 51 of 0.3 eV or more), 0.33 eV (12.1%) in 16 shifts between layers (with the right sign in 16 of the 16 of 0.3 eV or more) and 0.42 eV (42% of a typical shift of 1 eV) in 38 lines counted from another element's or from a metal's Fermi level. Our marks are 25% with nine right signs in ten for each of the first two groups, and 0.5 eV for the third. By those, the first misses. Without GeO₂'s values, whose miss led us to change Ge's PAW file, the first group was 0.29 eV (26.6%) off, and the first misses. 49 more measured values have no calculated one. A measured peak's assignment to a bonding is itself often inferred, and some were measured on another shell, as Ga's and Ge's 3d. Of the shifts in the first two groups, O's 12 were 0.50 eV (32.1%) off. As a test of the frozen core, HSE06's shifts between gas molecules were set against all-electron ΔSCF in PySCF: O 1s was, on average over 15 shifts, 0.02 eV (1%) off; Ti 2p was, in one shift, 0.29 eV (7%) too large. The oxide's binding energies include this model's interface dipole, and are probably too high: against 18 measurements, such stacks' barriers for electrons in our DFT code's HSE06 were 0.8 eV off on average (25%) with oxidised interfaces and 1.3 eV (42%) with stoichiometric ones, mostly too low. In r²SCAN, in two stacks on Ru, a 4 × 4 mesh of k-points lowered the metal's line by 0.12 to 0.13 eV, which can be most of a metal atom's shift, and six of the oxide's by up to 0.06 eV (6% of a shift of 1 eV). In four stacks, twice the area moved eight of the oxide's lines by −0.07 to +0.12 eV. It raised most those whose hole draws part of an electron into the oxide, as happens where the barrier is low. ", "notes": ["The electrode has drawn O outwards, so that the oxide's outer layers are rebuilt and have O vacancies of their own. "], "conventions": "A shift is positive where the binding energy is higher, and counts from a layer's mean line in the clean stack: O 1s from that of the monoclinic HfO₂(010) and Ti 2p from that of the electrode. A mean line is that of the layer's regular inner atoms, with their mean initial state and the mean screening of up to three of them. In the oxide they are those 3 to 5.5 Å from the metal, which screens them more than it would a thick film, and so unevenly that this zero is uncertain by a few tenths of an eV. A shift's initial-state part is that of the core's Kohn–Sham level in the ground state, and its final-state part is the rest, which comes from how the hole is screened. Each binding energy is calculated as a difference from the same line in a gas, and put on an absolute scale by the measured O 1s at 539.9 eV in H₂O (as given in Huang, J. Chem. Theory Comput., 20, 7990, 2024) and Ti 2p₃/₂ at 465.4 eV in TiCl₄ (as given in Kahk, Faraday Discuss., 236, 364, 2022). A shift uses no measured value. Bader charges are our DFT code's, in r²SCAN, without the hole. Atoms keep their numbers in the clean stack. A depth counts from the plane that divides two layers, which an interface's own atoms can lie on either side of. Added atoms follow the last. A change is an atom's binding energy with the defect, less its own in the clean stack. Places in Å count from the defect's centre, with z across the layers.", "mean_lines_of_the_clean_stack": [{"line": "Ti 2p", "layer": "electrode", "inner_atoms": 12, "of_which_a_hole_counts_in_the_mean": 1, "shift_eV": "the zero", "Ti 2p₃/₂ binding energy from the Fermi level, eV": {"r²SCAN": 455.09, "LAK": 454.97, "PBEsol": 455.52}, "standard_deviation_of_their_initial_state_shifts_in_PBEsol_eV": 0.02}, {"line": "O 1s", "layer": "monoclinic HfO₂(010)", "inner_atoms": 25, "of_which_a_hole_counts_in_the_mean": 3, "shift_eV": "the zero", "O 1s binding energy from the Fermi level, eV": {"r²SCAN": 531.34, "LAK": 531.37, "PBEsol": 531.31}, "standard_deviation_of_their_initial_state_shifts_in_PBEsol_eV": 0.31, "part of the line that is screening by the other layers, in the continuum model, eV": -0.27}], "the_same_atoms_in_the_clean_stack": [{"atom": "Ti94", "place": "2.1 Å into the electrode from the electrode's outer plane at interface 1", "bonds_angstrom": {"N61": 2.085, "N82": 2.093, "N81": 2.102, "N90": 2.106, "N109": 2.132, "N73": 2.14}, "bader_charge": 1.81, "Ti 2p shift, eV": {"r²SCAN": -0.2, "LAK": -0.21, "PBEsol": -0.19}, "parts_of_PBEsol's_shift_eV": {"initial_state": -0.19, "final_state": 0.0}, "Ti 2p₃/₂ binding energy from the Fermi level, eV": {"r²SCAN": 454.89, "LAK": 454.76, "PBEsol": 455.33}}, {"atom": "O128", "place": "2.0 Å into the monoclinic HfO₂(010) from the electrode's outer plane at interface 1", "bonds_angstrom": {"Hf136": 1.956, "Hf132": 1.99, "Ti114": 2.061}, "bond_angles_degrees": [104, 113, 142], "bader_charge": -1.31, "O 1s shift, eV": {"r²SCAN": -0.32, "LAK": -0.32, "PBEsol": -0.29}, "parts_of_PBEsol's_shift_eV": {"initial_state": -0.16, "final_state": -0.13}, "O 1s binding energy from the Fermi level, eV": {"r²SCAN": 531.02, "LAK": 531.05, "PBEsol": 531.03}, "its_gain_of_electrons_with_the_hole_in_r²SCAN": -0.01}], "with_the_defect": [{"place": "in the electrode's outer plane at interface 1", "new_bonds_angstrom": {"Ti94–O289": 2.12, "Ti103–O289": 2.14, "Ti113–O289": 2.2, "Ti114–O289": 2.22, "Ti120–O289": 2.18}, "atoms_with_a_hole": [{"atom": "O289", "which": "added", "place": "in the electrode's outer plane at interface 1", "bonds_angstrom": {"Ti94": 2.124, "Ti103": 2.139, "Ti120": 2.175, "Ti113": 2.204, "Ti114": 2.217}, "bader_charge": -1.4, "O 1s shift, eV": {"r²SCAN": -0.48, "LAK": -0.5, "PBEsol": -0.39}, "parts_of_PBEsol's_shift_eV": {"initial_state": 0.44, "final_state": -0.83}, "O 1s binding energy from the Fermi level, eV": {"r²SCAN": 530.85, "LAK": 530.86, "PBEsol": 530.92}}, {"atom": "Ti94", "which": "bonded to the added O", "place": "2.2 Å into the electrode from the electrode's outer plane at interface 1", "bonds_angstrom": {"N61": 2.054, "N82": 2.093, "N81": 2.1, "N90": 2.101, "O289": 2.124, "N73": 2.135}, "bader_charge": 1.83, "Ti 2p shift, eV": {"r²SCAN": -0.11, "LAK": -0.12, "PBEsol": -0.09}, "parts_of_PBEsol's_shift_eV": {"initial_state": -0.05, "final_state": -0.04}, "Ti 2p₃/₂ binding energy from the Fermi level, eV": {"r²SCAN": 454.98, "LAK": 454.84, "PBEsol": 455.43}, "change_eV": {"r²SCAN": 0.09, "LAK": 0.09, "PBEsol": 0.1}, "parts_of_PBEsol's_change_eV": {"initial_state": 0.14, "final_state": -0.04}}, {"atom": "O128", "which": "2.9 Å from the defect's centre", "place": "2.0 Å into the monoclinic HfO₂(010) from the electrode's outer plane at interface 1", "bonds_angstrom": {"Hf136": 1.96, "Hf132": 1.996, "Ti114": 2.049}, "bond_angles_degrees": [105, 112, 140], "bader_charge": -1.31, "O 1s shift, eV": {"r²SCAN": -0.24, "LAK": -0.24, "PBEsol": -0.21}, "parts_of_PBEsol's_shift_eV": {"initial_state": -0.09, "final_state": -0.12}, "O 1s binding energy from the Fermi level, eV": {"r²SCAN": 531.1, "LAK": 531.13, "PBEsol": 531.11}, "its_gain_of_electrons_with_the_hole_in_r²SCAN": -0.01, "change_eV": {"r²SCAN": 0.08, "LAK": 0.08, "PBEsol": 0.08}, "parts_of_PBEsol's_change_eV": {"initial_state": 0.07, "final_state": 0.01}}], "near_atoms_angstrom": {"O289": [0.0, 0.0, 0.0], "Ti94": [-0.01, 0.03, -2.12], "Ti103": [-0.34, -2.11, -0.05], "Ti120": [2.16, -0.3, 0.0], "Ti113": [0.25, 2.18, 0.19], "Ti114": [-2.16, 0.48, -0.03], "N108": [2.33, 1.7, 0.03], "O128": [-2.09, 0.26, 2.0], "N97": [-2.37, -1.7, 0.1], "N90": [2.05, -0.4, -2.06], "N81": [0.29, 2.11, -2.03], "N73": [-0.32, -2.08, -2.08], "N82": [-2.06, 0.43, -2.09], "N99": [1.72, -2.46, 0.13], "N102": [-1.79, 2.51, 0.05], "O123": [-0.09, 2.27, 2.19], "O143": [-0.36, -2.17, 2.27]}, "PBEsol's initial-state changes of the near atoms' lines, with no hole, eV": {"Ti94 2p": 0.14, "Ti103 2p": 0.11, "Ti120 2p": 0.07, "Ti113 2p": 0.09, "Ti114 2p": 0.06, "N108 1s": -0.04, "O128 1s": 0.07, "N97 1s": -0.03, "N90 1s": 0.03, "N81 1s": 0.04, "N73 1s": 0.03, "N82 1s": 0.05, "N99 1s": 0.05, "N102 1s": 0.04, "O123 1s": 0.06, "O143 1s": 0.05}}], "agreement_of_the_functionals_on_the_changes": {"margin": 0.1, "all methods": {"on_each_atom's_sign": {"agree": 0, "disagree": 0, "too_close_to_tell": 2}, "on_each_pair's_order": {"agree": 0, "disagree": 0, "too_close_to_tell": 1}}, "LAK against r²SCAN": {"on_each_atom's_sign": {"agree": 0, "disagree": 0, "too_close_to_tell": 2}, "on_each_pair's_order": {"agree": 0, "disagree": 0, "too_close_to_tell": 1}, "mean_difference": 0.0, "mean_absolute_difference_as_percent_of_the_mean_size": null, "mean_absolute_difference_in_changes_between_atoms_as_percent_of_their_mean_size": null}, "PBEsol against r²SCAN": {"on_each_atom's_sign": {"agree": 0, "disagree": 0, "too_close_to_tell": 2}, "on_each_pair's_order": {"agree": 0, "disagree": 0, "too_close_to_tell": 1}, "mean_difference": 0.005, "mean_absolute_difference_as_percent_of_the_mean_size": null, "mean_absolute_difference_in_changes_between_atoms_as_percent_of_their_mean_size": null}}, "median minutes for one hole on 32 CPUs, with each functional starting from the last one's orbitals": {"PBEsol": 15.6, "r²SCAN": 15.2, "LAK": 18.2}, "run_times": ["single points of the ground state in VASP, in PBEsol, then r²SCAN, then LAK, 2 runs (288 atoms): 1,806 to 6,211 s each on 32 vCPUs (AMD EPYC).", "single points with a core hole in VASP, in PBEsol, then r²SCAN, then LAK, 9 runs (288 atoms): 1,845 to 4,925 s each on 32 vCPUs (AMD EPYC, Intel Xeon)."]}